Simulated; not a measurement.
{"step": "RuH2(PF3)3* → RuH2(PF3)2* + PF3*", "face": "CsCl-type RuSi(110)", "about": "Part of a network of reactions for the thermal atomic layer deposition of RuSi on itself. The slab was cut from the crystal at rev-vdW-DF2's lattice (a = 2.931 Å), and is 6.3 Å thick, with its lowest 50% of atoms held and Ru and Si outermost. In rev-vdW-DF2 it had the lowest surface energy of 8 endings of 5 low-index faces that aren't polar, each in its smallest cell, at chemical potentials midway between those of the film's equilibria with its two neighbouring solids. In rev-vdW-DF2's tests of this slab with Cl, CO and an adatom, a finer k-mesh than the energies' moved an energy of adsorption by up to 0.03 eV (1.5%), a wider cell (where the site was the same) by 0.02 eV (1.1%), and more held layers by 0.04 eV (2.2%), where the percentages are of those energies' mean size. The film is taken to be this form of the crystal, though it may grow in another, or be amorphous.", "method": "Plane-wave PAW DFT in our DFT code. rev-vdW-DF2 made the structures and vibrations, from starts that learned potentials proposed, and r²SCAN+rVV10, optB88-vdW and RPBE are single points on those structures. optB88-vdW is close kin to rev-vdW-DF2, so their agreement shows little, and RPBE has no dispersion, so it binds large fragments too weakly. A star marks what is adsorbed. Each fragment is alone in its cell on a clean face, where a film that grows is crowded and rough. Energies are electronic, with no zero-point energy unless they say so. The slab is Ru56Si56, with its lowest 56 atoms held, in a cell of 1.70 nm² by 25 Å, with a dipole correction. Its k-mesh is 2×2 shifted for structures and 3×3 for energies, which are extrapolated from a Gaussian smearing of 0.2 eV. Each energy had a search for lower electronic states. rev-vdW-DF2's also tested for a magnet, and the other methods have spin only where it found one. Wavenumbers are with the slab held still, so by the reduced mass the stretch of a bond to one of its atoms is too low, by up to about half where that atom is much the lighter. Reactants and products are each at their lowest found, and apart, from runs that aren't among those timed here. Atoms count as bonded within 1.22 times the sum of their covalent radii plus 0.1 Å, and hollows of different stacking aren't told apart.", "search": "The learned potential PET-MAD began 18 scans and 40 guesses with the bonds half made, and refined the lowest, which it also tried at 24 other places. Another learned potential climbed from 32 copies of the lowest tops. DFT tried 3 of the lowest paths, and a lower one may exist. Moves between sites and conformers are taken to be faster than the step. One calculator jumped between all these structures, which is the likely cause of any warning on its trajectory's energy.", "known_errors": ["Against 15 barriers of small molecules on Ru, Rh, Ir and NiAl, derived from measurements (three are those of functionals that match molecular beams, one of them RPBE), the mean absolute error was 0.41 eV (46% of the mean size) in rev-vdW-DF2, 0.50 (55%) in r²SCAN+rVV10, 0.35 (39%) in optB88-vdW and 0.16 (18%) in RPBE. On average rev-vdW-DF2 put the 7 from the gas 0.56 eV (77%) too low, the 5 splittings on the surface 0.29 eV (31%) too low and the 3 recombinations 0.28 eV (22%) too high. In rev-vdW-DF2, 29 differences between them of over 0.2 eV (0.87 on average) were 58% off, and 86% had the right sign. So rev-vdW-DF2 missed our pass mark (0.2 eV and 25%, with differences under 50% off and 85% right in sign). RPBE met it. Trends between faces are barely tested. No measured case had a halogen, a precursor or a large ligand, or was on Mo or a silicide.", "In all 26 whole reactions that were checked against tabulated enthalpies (of metal halides, carbonyls and RuO₄), all four methods put the way from the gaseous precursor to the film too far uphill, by a mean 1.6 to 1.9 eV a molecule (47% to 57% of the mean size). Their spread doesn't show this error, and how it's shared among the steps is unknown.", "A random 162 steps were searched again on PET-MAD alone, about three times as hard and from another seed. In rev-vdW-DF2 its top was over 0.1 eV lower (about 14% of a typical barrier) in 24, and that much higher in 11. Only 10 of the lower ones were converged saddles that lead to the products, and those were at most 0.5 eV lower.", "As a test of the program alone, VASP made r²SCAN+rVV10 single points on the same structures for 1099 steps of smaller fragments without spin. Its barriers differed from our DFT code's by a mean 0.004 eV (0.6% of their mean size), and by at most 0.03."], "outcome": "The top is a saddle that was converged on DFT's forces, with a negative curvature along its mode. DFT relaxations from its two sides gave the structures before and after it. Those could stop at 0.05 eV/Å, so either may be a shelf and no true minimum.", "top_above_the_reactants_eV": {"rev-vdW-DF2": 0.68, "r²SCAN+rVV10": 0.71, "optB88-vdW": 0.72, "RPBE": 0.96, "range": "0.28 eV, 36% of their mean size (0.04 eV without RPBE)"}, "reaction_energy_eV": {"rev-vdW-DF2": -0.47, "r²SCAN+rVV10": -0.6, "optB88-vdW": -0.37, "RPBE": -0.42, "range": "0.23 eV, 49% of their mean size (0.23 eV without RPBE)", "signs": "agree"}, "rates": {"about": "By transition-state theory, at kT/h over the highest in free energy of the top and the two sides, with no tunnelling, diffusion or count of equivalent paths. Where two fragments meet, a constant is per site, and is to be multiplied by both coverages. The adsorbate's atoms vibrate harmonically on a rigid slab, with imaginary modes and those under 50 cm⁻¹ raised to that, which understates the entropy of what is loosely bound.", "°C": [200, 300, 400], "forward": {"rev-vdW-DF2_zero_point_change_to_the_top_eV": -0.06, "rev-vdW-DF2_prefactor_over_the_top_at_300_°C_per_s": "8.7e+11", "log10_rate_constant_per_s": {"rev-vdW-DF2": [5.3, 6.5, 7.3], "r²SCAN+rVV10": [5.0, 6.2, 7.1], "optB88-vdW": [4.9, 6.1, 7.0], "RPBE": [2.3, 4.0, 5.2], "range": [3.0, 2.5, 2.1], "range_without_RPBE": [0.4, 0.4, 0.3]}}, "backward": {"rev-vdW-DF2_zero_point_change_to_the_top_eV": -0.02, "rev-vdW-DF2_prefactor_over_the_top_at_300_°C_per_s": "4.0e+11", "log10_rate_constant_per_s": {"rev-vdW-DF2": [-0.4, 1.7, 3.1], "r²SCAN+rVV10": [-2.2, 0.2, 1.9], "optB88-vdW": [0.2, 2.2, 3.6], "RPBE": [-2.9, -0.4, 1.4], "range": [3.1, 2.6, 2.2], "range_without_RPBE": [2.4, 2.0, 1.7]}}}, "in_rev-vdW-DF2": {"apart": {"RuH2(PF3)3*": "Ru to 2 Ru and 1 Si; H to 1 Ru (×2)", "RuH2(PF3)2*": "Ru to 2 Ru and 2 Si; H to 1 Ru (×2)", "PF3*": "P to 1 Ru"}, "along_the_path": {"before": {"eV_against_the_top_on_the_structures_mesh": -0.36, "parting_Ru1–P7_Å": 2.22, "bonded": "Ru to 1 Si; H to 1 Ru (×2)"}, "top": {"eV_against_the_top_on_the_structures_mesh": 0.0, "parting_Ru1–P7_Å": 2.44, "bonded": "Ru to 2 Ru and 1 Si; P to 1 Ru; H to 1 Ru (×2)"}, "after": {"eV_against_the_top_on_the_structures_mesh": -0.92, "parting_Ru1–P7_Å": 4.15, "bonded": "Ru to 2 Ru and 2 Si; P to 1 Ru; H to 1 Ru (×2)"}}, "at_the_top": {"bonds_to_the_slab_Å": {"Ru1–Si(s)": [2.35], "Ru1–Ru(s)": [3.04, 3.05], "P7–Ru(s)": [2.52], "H14–Ru(s)": [1.76], "H15–Ru(s)": [1.87]}, "own_bonds_Å": {"Ru1–P3": 2.23, "F2–P3": 1.57, "P3–F4": 1.58, "P3–F5": 1.58, "Ru1–P7": 2.44, "F6–P7": 1.62, "P7–F8": 1.59, "P7–F9": 1.64, "Ru1–P11": 2.22, "F10–P11": 1.57, "P11–F12": 1.58, "P11–F13": 1.58, "Ru1–H14": 1.84, "Ru1–H15": 1.9}, "bader_charge_e": -0.6, "bader_charges_e": {"Ru1": -0.01, "F2": -0.78, "P3": 2.44, "F4": -0.8, "F5": -0.79, "F6": -0.79, "P7": 2.16, "F8": -0.81, "F9": -0.8, "F10": -0.79, "P11": 2.38, "F12": -0.81, "F13": -0.8}, "work_function_eV": {"clean": 5.13, "with_it": 5.42}, "d_band_centre_of_the_bonded_atoms_when_clean_eV": -1.32, "largest_move_of_a_slab_atom_Å": 0.27, "wavenumbers_cm-1": "40i 24 29 36 39 59 63 76 83 94 102 134 174 186 193 198 208 217 238 273 300 325 346 356 368 373 385 483 488 500 517 542 645 711 786 800 817 824 826 833 848 864 954 1053 1408", "structure_Å": "Ru1 0.00 0.00 2.03; F2 -1.63 0.22 4.92; P3 -1.28 -0.72 3.71; F4 -2.73 -1.21 3.37; F5 -0.81 -1.98 4.54; F6 0.68 2.16 4.03; P7 0.04 2.38 2.56; F8 -1.43 2.77 3.01; F9 0.61 3.91 2.63; F10 1.74 -0.38 4.76; P11 1.86 -0.34 3.19; F12 2.68 -1.68 3.02; F13 3.07 0.68 3.11; H14 -1.73 0.45 1.59; H15 0.03 -1.84 1.56; Si(s) 0.47 -0.19 -0.26; Ru(s) 0.38 2.30 0.06; Ru(s) -2.03 0.70 -0.12; Ru(s) 0.39 -2.65 -0.08"}}, "notes": ["Whatever has over nine atoms other than H is in a wider cell than the rest. Each energy is taken against its own cell's clean slab."], "run_times": ["a search for a fragment's poses with the learned potential PET-MAD (127 atoms): 1,664 s on 16 vCPUs (Intel Xeon).", "a search for a step's saddles with the learned potential PET-MAD (127 atoms): 3,101 s on 16 vCPUs (Intel Xeon).", "rev-vdW-DF2 search for a saddle and its ends in our DFT code, with the learned potential PET-MAD choosing the steps, 2 runs (127 atoms): 1,306 to 5,332 s each on 16 vCPUs (AMD EPYC, Intel Xeon).", "rev-vdW-DF2 relaxation of a slab in our DFT code (112 atoms): 51 s on 16 vCPUs (AMD EPYC).", "rev-vdW-DF2 single point on a slab in our DFT code, with a search for lower electronic states, 3 runs (112 to 127 atoms): 32 to 725 s each on 16 vCPUs (AMD EPYC).", "r²SCAN+rVV10 single point on a slab in our DFT code, with a search for lower electronic states, 2 runs (112 to 127 atoms): 232 to 481 s each on 16 vCPUs (AMD EPYC, Intel Xeon).", "optB88-vdW single point on a slab in our DFT code, with a search for lower electronic states, 2 runs (112 to 127 atoms): 64 to 90 s each on 16 vCPUs (AMD EPYC).", "RPBE single point on a slab in our DFT code, with a search for lower electronic states, 2 runs (112 to 127 atoms): 51 to 103 s each on 16 vCPUs (AMD EPYC, Intel Xeon).", "searches for saddles and their ends with a learned potential, and not DFT (127 atoms): 32 s on one shared H100.", "rev-vdW-DF2 force constants of an adsorbate by finite differences in our DFT code, 3 runs (127 atoms): 663 to 1,745 s each on 16 vCPUs (AMD EPYC, Intel Xeon)."]}